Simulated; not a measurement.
{"formula": "CdZn4Te4Se", "space_group": "Imm2", "property": "point defect", "of": {"defect": "Cd vacancy"}, "method": {"name": "HSE06 supercell at one k-point, with the atoms held where r²SCAN+rVV10 left them after a search in PBEsol, and corrected for its size", "program": "VASP 6.6.1, with our DFT code for the band gap and the permittivities, and pydefect 0.10.1 for the correction", "known_error": "This sort of defect wasn't checked systematically, but donors' levels deeper than 0.1 eV were 0.3 eV from measured ones on average, and anion vacancies' 0.5 eV; it binds localised holes less deeply than our study in r²SCAN, by up to 2 eV in the widest gaps."}, "notes": ["Charges from +4 to −2 were calculated, in a supercell of 50 atoms whose images lie 10.5 Å apart. There, at one mean-value k-point, away from Γ, VASP relaxed 28 defect structures with PBEsol, and then, with r²SCAN+rVV10, the best at each charge that the defect held. A relaxation stops, often at its first step in the second functional, once it is predicted to gain under 4 meV more in the first or 8 meV in the second, and that gain is counted. One that runs out of steps may have up to 50 meV left. The size correction (after Kumagai and Oba) uses a static permittivity of 10.3.", "At a charge of 0 or above, the vacancy's holes can bond the anions around it in many ways. So further starting structures brought those anions together, or moved one towards the empty site. The most promising new structures, if any, were also relaxed in r²SCAN+rVV10, and count where it finds them clearly lower. A still lower one isn't ruled out.", "The remaining notes are on the crystal's structure and ground state.", "The gap in r²SCAN+rVV10 is typically 20 to 30% too narrow, by our tests.", "With spin–orbit coupling a gap in r²SCAN+rVV10 is usually too narrow, so it needn't be nearer the real one than the gap without."], "caution": "Some of these results are doubtful; see the notes after them.", "values": {"host_band_gap_eV": 2.03, "stable_charges": null, "transition_levels": [{"charges": "+2/-1", "above_valence_band_eV": null, "below_conduction_band_eV": null}, {"charges": "-1/-2", "above_valence_band_eV": 0.53, "below_conduction_band_eV": 1.5}]}, "structure": {"cell": {"a": 4.304, "b": 21.417, "c": 6.097}, "sites": [["Cd", "2a", 0, 0, 0], ["Zn", "4d", 0, 0.2029, 0.0334], ["Zn", "4d", 0, 0.4032, 0.0313], ["Te", "4d", 0, 0.1029, 0.2845], ["Te", "4d", 0, 0.3027, 0.2844], ["Se", "2b", 0, 0.5, 0.2459]], "relaxed_in": "r²SCAN+rVV10", "starting_structure": "a calculated one, made by putting other elements into a structure from the Materials Project or the Crystallography Open Database and relaxing it with the learned potential PET-OMat"}, "ground_state": {"method": "r²SCAN+rVV10", "program": "our DFT code", "energy_above_hull_meV_per_atom": 13, "magnetic_order": "none"}, "notes_on_the_results": {"notes": ["VASP then ran HSE06 on four of the defect's structures and on the perfect cell, with the atoms held. Those are the states that were stable in r²SCAN or might become so, and the hybrid hasn't tested any other charge. The valence-band top is the perfect cell's highest level, moved by r²SCAN's step from its k-point to the true top, and the gap of 2.0 eV is HSE06's by our DFT code. These values leave out spin–orbit coupling, which narrows the ground state's gap by 0.23 eV.", "As the Fermi level rises through the gap, the defect's charge seems to go from +2 to −1, then −2. (+2/−1) isn't settled: at a charge of 0, a further hole may well be held like the one before it, but this method can't show by how much. The charge of +2 may not be stable at all, since the state at a charge of 0 may lie lower. (−1/−2) lies 0.53 eV above the valence-band top and 1.50 eV below the conduction-band bottom.", "Counting from the valence-band top, the study from r²SCAN+rVV10's energies, in the same gap, has (0/−1) not settled; (−1/−2) at 0.66 eV. That study's energy at a charge of −1 isn't plain r²SCAN's, whose self-interaction tends to spread a carrier. The trapped hole's energy is taken from its orbital, as calculated in the same structure without that carrier.", "At a charge of −2, its 2 nearest Se (at first 2.65 Å away) move about 0.2 Å inwards, and its 2 nearest Te (at first 2.81 Å away) move about 0.3 Å inwards. At a charge of −1, with one unpaired electron and 50% of the atoms' spin on one Te, its 2 nearest Se (at first 2.65 Å away) move about 0.25 Å inwards, and its 2 nearest Te (at first 2.81 Å away) move by up to 0.4 Å inwards. At a charge of +2, one Te atom nearby moves 3.3 Å, into the empty site, and then has 2 Se at 2.77 Å and 1 Te at 2.91 Å.", "With self-interaction taken out, the study in r²SCAN traps a hole 0.66 eV from the valence-band top, at a charge of −1. Methods can differ by half an eV or more on such a carrier, even on one structure.", "These further numbers aren't settled. Another state at a charge of −1 isn't counted, since a carrier has a wide orbital, which in so small a cell gains too much by exchange with itself. If it is counted, then by HSE06's own states, at +2, −1 and −2, (+2/−1) lies 0.12 eV above the valence-band top, and (−1/−2) lies 0.58 eV above the valence-band top. The energy of so spread a hole depends on the cell. At its one k-point, the perfect crystal's highest filled level lies 0.27 eV below the valence-band top, and the hole gains up to 0.09 eV by exchange with itself.", "At a charge of +2 it has in effect become Te on Cd's site beside a vacancy of Te. No barrier to that change was calculated, so a plain vacancy may persist, with other levels. Only the nearest neighbours are listed, so longer bonds may be left out."]}, "run_times": {"this_property": ["Our DFT code, r²SCAN single point, 2 runs (10 atoms): 8 s (36 k-points) and 19 s (200 k-points) on 4 vCPUs (AMD EPYC 9R45).", "Our DFT code, r²SCAN single point with band energies, 2 runs (10 atoms, 36 k-points): 14 s (bands at 4 k-points) and 42 s (bands at 60 k-points) on 4 vCPUs (Intel Xeon).", "Our DFT code, HSE06 single point (10 atoms, 48 k-points): 87 s on 16 vCPUs (AMD EPYC).", "Our DFT code, r²SCAN single point with band energies (10 atoms, 100 k-points, bands at 4 k-points): 13 s on 4 vCPUs (AMD EPYC).", "Our DFT code, r²SCAN DFPT Γ-point phonons, permittivity and Born charges with their ground state (10 atoms, 64 k-points, 432-point k-mesh for the density and further k-points of its own for the field's response): 2.0 min on 16 vCPUs (AMD EPYC).", "pydefect, finite-size charge corrections, 32 runs: 2 to 3 s each on 4 vCPUs, summing to 85 s.", "Its runs, timed or not, include those on the perfect crystal, and the semilocal search for the defect's structures."]}}